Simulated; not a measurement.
{"formula": "Sc2VNi9", "space_group": "P4/mmm", "property": "magnetocrystalline anisotropy and orbital moments", "method": {"name": "r²SCAN with spin–orbit coupling, in the projected form, by second variation, summed by tetrahedra, without the spins' canting", "program": "dft", "known_error": "On 20 ferromagnetic metals in our tests, given their measured structures and orders, it had the measured easy direction for 16 and the anisotropy constant within a factor of two for 10, but another order can reverse its sign. r²SCAN has no unique form for spins that can tilt. On 60 random magnets with small cells, in the DFT code but with smearing, older PAW data and coarser k-meshes, the spin–orbit part in its multicollinear form, which we trust less, differed from the projected form's by a median of 21%, and had the other sign for 6."}, "notes": ["The anisotropy is for 0 K, and includes the dipolar energy. We haven't tested the orbital moments against measurements.", "An element's sites are numbered as they come in the structure."], "caution": "The crystal's structure or ground state is in some doubt; see the notes after the results.", "structure": {"cell": {"a": 3.615, "c": 10.862}, "sites": [["Sc", "2g", 0, 0, 0.3311], ["V", "1a", 0, 0, 0], ["Ni", "1c", 0.5, 0.5, 0], ["Ni", "2e", 0, 0.5, 0.5], ["Ni", "2h", 0.5, 0.5, 0.3257], ["Ni", "4i", 0, 0.5, 0.1521]], "relaxed_in": "r²SCAN", "starting_structure": "a calculated one from the Alexandria database"}, "values": {"anisotropy_constant_MJ_per_m3": 0.028, "anisotropy_energy_meV_per_magnetic_atom": 0.013, "easy_axis": "c", "direction_is_clear_of_the_k_point_error": true, "orbital_moments_μB": {"spins along c": {"Ni1": 0.005, "Ni2": 0.01, "Ni3": 0.004}, "spins along a": {"Ni1": 0.003, "Ni2": 0.008, "Ni3": 0.005}}}, "ground_state": {"method": "r²SCAN", "program": "dft", "energy_above_hull_meV_per_atom": 11, "magnetic_order": "ferromagnetic", "kind_of_order_is_decided_in_this_method": false}, "notes_on_the_results": {"notes": ["Spin–orbit coupling is added to the collinear state by second variation. In r²SCAN the spin moments within atomic spheres are V −0.06, Ni1 0.07, Ni2 0.14, Ni3 0.07 μB.", "The easy axis is c. Spins at right angles to it, along a, cost 0.0126 meV per magnetic atom more, so K = 0.0284 MJ/m³, to within about 0.0122 from the k-points and how they are summed.", "In meV per magnetic atom, the energy along a less that along c is made of +0.0076 from spin–orbit coupling in second variation with smearing, +0.0052 from removing the smearing and −0.0001 from the dipolar fields between the atoms (without a sample's shape). Half the change in each element's spin–orbit energy is Sc −0.0001, V +0.0000, Ni +0.0069. That splits what two elements cause together equally between them, and would add up to the first part if second order were exact. The shares leave out what removing the smearing adds, so they are at best a rough guide to which element causes the anisotropy.", "Orbital moments are means over a site's atoms, projected on orthogonalised (Löwdin) atomic orbitals, in second variation, and positive where parallel to the atom's spin.", "The dipolar part is summed over the spin density of the run without spin–orbit coupling. It leaves out each atom's field on itself, taking an atom to be all the points that lie nearest to it.", "In its projected form, r²SCAN sees the spin density only along the direction that is being tested, so a tilt of the spins away from that direction has no exchange field. Symmetry lets the spins cant when they lie along some of these directions. The projected form leaves out the energy of that canting, which can exceed the whole anisotropy, and reverse its sign.", "The finest k-mesh has 2,304 points. The directions' energies are summed on it by tetrahedra, which have no smearing but converge more slowly with the k-mesh. The density, the spin and orbital moments and the elements' shares have a Gaussian smearing of 0.1 eV. The PAW data and the cutoff, of 528 eV, are the defaults of the DFT code.", "The remaining notes are on the crystal's structure and ground state.", "The magnetic order is undecided, since the lowest states are too close to rank with confidence. DFT often gives a metal weak moments that the real one lacks, so this one's may not be real."]}, "run_times": {"this_property": ["r²SCAN single point (12 atoms, 288 k-points, spin-polarised): 66 s on 4 vCPUs (Intel Xeon).", "NumPy and SciPy, dipolar sum over the spin density: 13 s on 4 vCPUs (Intel Xeon).", "r²SCAN single point with force-theorem magnetic anisotropy, continued from the converged state (12 atoms, 288 k-points, 2,304-point k-mesh for the non-self-consistent bands, spin-polarised): 17 min on 4 vCPUs (Intel Xeon).", "Together these used 73 vCPU-minutes."]}}